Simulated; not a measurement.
{"formula": "MgSiP2", "space_group": "Pna2_1", "property": "elastic stiffness", "method": {"name": "r²SCAN, from the stresses under strains of about 1% with the atoms relaxed, at 0 K", "program": "dft", "known_error": "In our tests of r²SCAN on semiconductors and insulators without moments, the bulk modulus was typically 6% from the measured one (167 crystals), and the shear modulus 4%, mostly too high (57)."}, "notes": ["The constants are the independent ones, in Voigt's notation, with x along a and y in the plane of a and b.", "The first three moduli are a polycrystal's, as Hill's means of Reuss's and Voigt's bounds, and they give the sound speeds and the Debye temperature. The hydrostatic bulk modulus is a single crystal's, in the limit of zero pressure. The minimum conductivity is Cahill's estimate of what vibrations alone would carry in the same solid fully disordered, at high temperature, and isn't the crystal's.", "An elastically stable crystal can still have unstable vibrations.", "The remaining notes are on the crystal's structure and ground state.", "The gap in r²SCAN is typically 20 to 30% too narrow, by our tests."], "structure": {"cell": {"a": 6.574, "b": 8.04, "c": 6.349}, "sites": [["Mg", "4a", 0.0881, 0.1205, 0], ["Si", "4a", 0.0694, 0.626, 0.0038], ["P", "4a", 0.0524, 0.6072, 0.3593], ["P", "4a", 0.1029, 0.1458, 0.3997]], "relaxed_in": "r²SCAN", "starting_structure": "a calculated one from the Alexandria database"}, "values": {"bulk_modulus_GPa": 78.4, "shear_modulus_GPa": 37.2, "young_modulus_GPa": 96.4, "poisson_ratio": 0.3, "elastically_stable": true, "elastic_constants_GPa": {"C11": 125, "C12": 65.0, "C13": 37.4, "C22": 130, "C23": 53.3, "C33": 141, "C44": 39.0, "C55": 27.6, "C66": 44.0}, "density_g_per_cm3": 2.26, "hydrostatic_bulk_modulus_GPa": 78.2, "bulk_modulus_bounds_GPa": [78.2, 78.6], "shear_modulus_bounds_GPa": [36.3, 38.1], "universal_anisotropy_index": 0.26, "bulk_over_shear_modulus": 2.11, "young_moduli_along_x_y_z_GPa": [91.3, 87.3, 118], "linear_compressibilities_along_x_y_z_per_TPa": [4.89, 3.41, 4.49], "longitudinal_sound_speed_km_per_s": 7.52, "transverse_sound_speed_km_per_s": 4.05, "mean_sound_speed_km_per_s": 4.53, "debye_temperature_K": 489, "minimum_lattice_thermal_conductivity_W_per_m_K": 1.1}, "measured": ["Measured on MgSiP2 (chalcopyrite, I-42d): density 2.3 g/cm³ (298 K, X-ray).", "Measured on MgSiP2 (chalcopyrite, I-42d): density 2.296 g/cm³ (X-ray)."], "ground_state": {"method": "r²SCAN", "program": "dft", "energy_above_hull_meV_per_atom": 0, "magnetic_order": "none"}, "run_times": {"this_property": ["r²SCAN relaxation in a fixed cell for the elastic constants, 7 runs (16 atoms, 72 k-points): from 15 s (3 steps) to 24 s (5 steps) on 16 vCPUs (AMD EPYC), summing to 2.3 min."]}}